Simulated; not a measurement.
{"material": "amorphous Si₆₂B₃₈ oxynitride with 30% N", "family": "silicate glasses and oxynitrides", "design": {"base": "Si", "second": "B", "second_percent": 38, "third": null, "third_percent": 0, "fourth": null, "fourth_percent": 0, "nitrogen": 30}, "nominal_atomic_percent": {"B": 14.76, "N": 18.34, "O": 42.8, "Si": 24.09}, "method": "One cell of this glass, which learned potentials quenched from the melt and DFT then relaxed. One cell's values scatter about the glass's. Springs kept the hot anions from pairing. So fast a quench leaves more disorder than a real glass has, and the composition may really crystallise or unmix. VASP then calculated the cells in r²SCAN+rVV10 at one k-point, without spin. A learned potential proposes how the ions follow a strain or a field, and directions in which it slides are pinned. That can leave one cell's modulus a fifth too high. The moduli are Voigt's averages, an upper bound. Neighbours are counted within 1.32 times the cation's usual distance to its three nearest anions, and their means are over the cations. The mean bond length averages each kind of bond's median. The formation energy is from the elements' crystals and molecules, with no correction. The electrons' responses are plain r²SCAN's. The spectrum is of independent electrons on a finer mesh, with the empty bands raised by HSE06's shift. Tauc's line is fitted where α is 30,000 to 200,000 per cm, and no gap is given where it ends well below the cells' lowest transitions. The index is at 633 nm, from ε∞ in a finite field, with that spectrum's dispersion.", "check_against_measurements": {"summary": "Against measurements on dense films and bulk glasses of oxides and oxynitrides, this method's mean error, and its root-mean-square error in a change, were: density 1% low and 5% (45 cases); Young's modulus 18% low and 21% (29 cases); index 1% high and 3% (34 cases); dielectric constant κ 3% low and 37% (76 cases); Tauc gap 13% low and 23% (31 cases, and 1 with no value). Over amorphous materials of all sorts, they were 1% high and 2% for 50 bond lengths, and 1% high and 13% for 53 coordination numbers. No formation energy or thermal conductivity was compared.", "properties": {"density": {"bar": "met", "least_change_taken_as_resolved": "12%"}, "Young's modulus": {"bar": "missed, with an error in a change of 21% (23% among films), against a bar of 11% and 64% for predicting no change", "least_change_taken_as_resolved": "26%"}, "refractive index": {"bar": "missed, with an error in a change of 4.1% among films, against a bar of 3.5% and 19% for predicting no change", "least_change_taken_as_resolved": "7%"}, "dielectric constant κ": {"bar": "missed, with an error in a change of 37% (45% among films), against a bar of 15% and 90% for predicting no change", "least_change_taken_as_resolved": "57%"}, "Tauc gap": {"bar": "missed, with an error in a change of 23%, against a bar of 9% and 39% for predicting no change", "least_change_taken_as_resolved": "26%"}, "mean bond length": {"bar": "missed, with an error in a change of 2.7% among films, against a bar of 2% and 22% for predicting no change", "least_change_taken_as_resolved": "4%"}, "mean coordination number": {"bar": "missed, with an error in a change of 13% (15% among films), against a bar of 10% and 69% for predicting no change", "least_change_taken_as_resolved": "17%"}}}, "caution": "Some of these results are doubtful; see the notes after them.", "atoms_in_the_cell": {"B": 16, "N": 18, "O": 43, "Si": 23}, "density_g_per_cm3": 2.339, "youngs_modulus_gpa": 101.818, "mean_coordination": 3.564, "mean_bond_length_angstrom": 1.576, "formation_energy_ev_per_atom": -2.22, "static_dielectric_constant": 4.67, "refractive_index": 1.619, "tauc_gap_ev": 5.387, "bulk_modulus_gpa": 77.306, "shear_modulus_gpa": 39.758, "electronic_dielectric_constant": 2.577, "hse06_gap_between_levels_at_gamma_ev": 3.304, "failures": [], "structure_from_the_learned_potential": {"cubic_cell_side_angstrom": 10.77, "positions_angstrom": {"B": [[4.924, 0.057, 10.016], [0.724, 6.152, 0.928], [6.125, 7.927, 4.8], [7.212, 9.798, 6.087], [8.663, 0.046, 2.26], [7.829, 6.282, 1.148], [7.724, 1.296, 5.125], [8.613, 10.729, 8.112], [10.305, 10.67, 4.253], [1.977, 5.985, 4.87], [3.427, 4.141, 7.407], [8.401, 6.757, 9.67], [10.167, 1.624, 5.764], [8.042, 5.846, 3.454], [8.397, 5.35, 5.814], [10.036, 3.732, 7.01]], "N": [[6.98, 4.903, 3.414], [6.995, 5.084, 6.097], [9.424, 5.03, 6.827], [8.368, 7.326, 8.324], [6.043, 2.675, 1.936], [7.038, 0.039, 5.078], [1.002, 5.025, 4.801], [7.59, 9.946, 7.465], [9.397, 5.691, 9.608], [4.872, 0.378, 3.241], [10.688, 2.872, 5.998], [6.862, 8.383, 5.92], [7.786, 4.835, 0.85], [0.215, 0.405, 5.274], [4.12, 6.827, 10.059], [0.176, 1.061, 9.948], [5.229, 6.78, 4.637], [8.371, 1.181, 8.847]], "O": [[0.721, 1.886, 1.855], [2.614, 6.43, 3.725], [6.776, 2.776, 10.186], [7.354, 10.641, 2.358], [0.227, 7.437, 0.709], [4.361, 7.0, 2.003], [2.207, 0.213, 3.069], [9.514, 10.304, 3.339], [8.742, 5.993, 4.634], [9.231, 0.698, 1.261], [10.612, 5.118, 1.11], [7.443, 2.301, 4.259], [7.785, 7.159, 0.07], [2.075, 5.922, 0.899], [2.382, 3.578, 6.756], [1.225, 8.888, 6.228], [8.199, 6.72, 2.392], [4.823, 0.628, 0.488], [0.434, 6.938, 7.806], [5.037, 4.528, 0.254], [6.551, 2.793, 7.614], [6.151, 8.74, 3.671], [9.902, 10.243, 8.034], [4.611, 4.383, 6.74], [5.144, 3.764, 4.39], [2.603, 8.475, 0.788], [8.83, 1.356, 5.936], [3.553, 8.815, 3.84], [4.309, 9.635, 9.763], [0.565, 10.064, 1.209], [5.698, 8.016, 8.299], [1.558, 0.282, 7.686], [1.939, 2.529, 4.239], [3.019, 10.747, 5.473], [6.005, 5.189, 8.74], [2.966, 8.133, 8.031], [5.629, 0.689, 9.018], [2.458, 6.569, 6.072], [3.357, 2.253, 1.974], [10.142, 3.209, 8.272], [0.968, 9.232, 9.599], [9.488, 3.044, 10.704], [3.439, 4.455, 8.77]], "Si": [[9.739, 6.241, 8.013], [6.433, 3.306, 3.453], [3.959, 7.264, 3.56], [9.712, 2.138, 9.392], [6.439, 3.767, 0.634], [6.331, 10.336, 3.592], [0.503, 10.574, 8.838], [3.306, 7.005, 0.779], [1.408, 3.579, 5.398], [1.759, 7.581, 7.079], [7.143, 8.268, 7.631], [0.057, 0.791, 0.865], [1.598, 10.453, 6.182], [3.448, 10.401, 3.915], [1.081, 8.782, 0.387], [4.785, 1.483, 1.86], [4.615, 5.246, 9.625], [6.78, 1.825, 8.91], [9.368, 4.633, 0.166], [5.891, 5.219, 4.744], [6.121, 4.344, 7.357], [4.264, 8.191, 9.01], [2.041, 1.824, 2.809]]}}, "structure_relaxed_by_dft": {"cubic_cell_side_angstrom": 10.769, "positions_angstrom": {"B": [[4.917, 0.06, 10.01], [0.726, 6.151, 0.94], [6.117, 7.911, 4.802], [7.207, 9.79, 6.083], [8.668, 0.068, 2.276], [7.785, 6.28, 1.139], [7.726, 1.277, 5.121], [8.62, 10.737, 8.094], [10.343, 10.654, 4.266], [1.962, 5.988, 4.858], [3.425, 4.17, 7.383], [8.382, 6.746, 9.658], [10.176, 1.607, 5.761], [8.029, 5.856, 3.453], [8.393, 5.363, 5.814], [10.031, 3.724, 6.991]], "N": [[6.987, 4.887, 3.436], [6.998, 5.083, 6.104], [9.409, 5.022, 6.829], [8.375, 7.313, 8.309], [6.051, 2.661, 1.935], [7.02, 0.032, 5.079], [0.97, 5.061, 4.84], [7.601, 9.937, 7.459], [9.395, 5.694, 9.617], [4.87, 0.366, 3.224], [10.678, 2.868, 5.982], [6.862, 8.368, 5.916], [7.775, 4.832, 0.845], [0.25, 0.401, 5.294], [4.133, 6.83, 10.064], [0.168, 1.059, 9.948], [5.228, 6.762, 4.63], [8.364, 1.185, 8.834]], "O": [[0.728, 1.894, 1.854], [2.628, 6.398, 3.711], [6.778, 2.778, 10.183], [7.359, 10.62, 2.354], [0.231, 7.439, 0.728], [4.376, 6.999, 1.996], [2.203, 0.225, 3.083], [9.506, 10.355, 3.368], [8.718, 6.038, 4.638], [9.228, 0.727, 1.274], [10.609, 5.12, 1.131], [7.459, 2.28, 4.246], [7.725, 7.139, 0.043], [2.081, 5.921, 0.897], [2.388, 3.594, 6.739], [1.227, 8.886, 6.248], [8.159, 6.73, 2.38], [4.797, 0.644, 0.473], [0.456, 6.91, 7.818], [5.025, 4.513, 0.258], [6.506, 2.795, 7.615], [6.135, 8.728, 3.673], [9.915, 10.261, 8.023], [4.614, 4.452, 6.72], [5.148, 3.728, 4.392], [2.606, 8.48, 0.8], [8.838, 1.326, 5.927], [3.533, 8.802, 3.836], [4.301, 9.635, 9.757], [0.553, 10.068, 1.218], [5.711, 8.015, 8.304], [1.587, 0.278, 7.7], [1.94, 2.551, 4.239], [3.051, 10.726, 5.482], [6.012, 5.195, 8.749], [2.977, 8.12, 8.033], [5.63, 0.686, 9.014], [2.478, 6.59, 6.049], [3.36, 2.26, 1.976], [10.136, 3.2, 8.257], [0.971, 9.231, 9.608], [9.495, 3.049, 10.7], [3.454, 4.462, 8.756]], "Si": [[9.747, 6.224, 8.019], [6.448, 3.292, 3.452], [3.963, 7.257, 3.554], [9.71, 2.142, 9.385], [6.436, 3.757, 0.638], [6.328, 10.324, 3.584], [0.515, 10.575, 8.84], [3.311, 7.007, 0.78], [1.385, 3.611, 5.385], [1.768, 7.574, 7.08], [7.152, 8.264, 7.62], [0.054, 0.803, 0.866], [1.622, 10.451, 6.192], [3.451, 10.394, 3.911], [1.08, 8.787, 0.401], [4.784, 1.48, 1.856], [4.621, 5.248, 9.631], [6.777, 1.827, 8.906], [9.37, 4.634, 0.18], [5.873, 5.189, 4.762], [6.12, 4.356, 7.36], [4.273, 8.19, 9.011], [2.042, 1.84, 2.814]]}}, "notes_on_the_results": {"known_limit": "Over the 6 cells of amorphous Si₆₂B₃₈ oxynitride with 30% N, 9 of the 90 B atoms have only two neighbours. The learned potential's fast quench often leaves such atoms, so boron's coordination here, and the properties that depend on it, needn't be a real glass's."}, "run_times": ["melt and quench on the learned potential PET-MAD-S 1.6 (with VASP's single points, to correct its pressure), 6 runs (98 to 103 atoms): 2,627 to 7,219 s each on 4 vCPUs (AMD EPYC, Intel Xeon).", "r²SCAN+rVV10 relaxation in VASP, 6 runs (98 to 103 atoms): 239 to 519 s each on 16 vCPUs (AMD EPYC).", "r²SCAN response to a field in VASP, 4 runs (100 to 103 atoms): 1,150 to 1,572 s each on 16 vCPUs (AMD EPYC).", "r²SCAN+rVV10 force constants in VASP, 4 runs (100 to 103 atoms): 308 to 767 s each on 16 vCPUs (AMD EPYC, Intel Xeon).", "r²SCAN+rVV10 elastic constants in VASP, 6 runs (98 to 103 atoms): 692 to 1,085 s each on 16 vCPUs (AMD EPYC).", "HSE06 levels in VASP, 4 runs (100 to 103 atoms): 120 to 212 s each on 16 vCPUs (AMD EPYC, Intel Xeon).", "r²SCAN optical spectrum in VASP, 4 runs (100 to 103 atoms): 410 to 728 s each on 16 vCPUs (AMD EPYC, Intel Xeon).", "r²SCAN response to a field in VASP (again, by damped steps, as the Born charges had missed their sum rule), 3 runs (100 to 103 atoms): 929 to 2,045 s each on 16 vCPUs (AMD EPYC, Intel Xeon)."]}